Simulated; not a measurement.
{"formula": "NaTiP2O7", "space_group": "P2_1/c", "property": "effective masses", "method": {"name": "r²SCAN+U without spin–orbit coupling or phonons, as the bare bands' conductivity masses, averaged over each edge's carriers at 300 K", "program": "The DFT code and BoltzTraP2 26.3.1"}, "notes": ["A carrier's mass is the harmonic mean over directions.", "The distance to the next band is the least at one k-point, among the states within 0.1 eV of the edge.", "A density-of-states mass is that of one band with both spins which would hold as many carriers.", "The moments are held in their order, which a real crystal may have lost at 300 K. Another order, even of nearly the same energy, can halve or double a heavy mass.", "Values are capped at 50 mₑ. A heavier mass is only rough, and the interpolation's noise can make it far too light.", "These masses can depend strongly on the U, and with the same U two codes differed by a quarter in one of our tests. Real carriers in such a crystal may hop as small polarons, which are left out.", "Coordinates of k are in the reciprocal axes of the conventional cell.", "The remaining notes are on the crystal's structure and ground state.", "r²SCAN+U can choose the wrong magnetic order, or give one to a crystal that really has none.", "A U can give moments to a compound with one d electron that really has none, as it does the metal SrVO₃, and VO₂, whose ions really pair."], "caution": "Some of these results are doubtful; see the notes after them.", "values": {"electron_mass_mₑ": 15, "electron_masses_by_direction_mₑ": {"at 9° from a": 13, "along b": 13, "at 9° from the normal to the ab plane": 21}, "electron_density_of_states_mass_mₑ": 8.1, "effective_density_of_conduction_states_at_300_K_per_cm3": 5.8e+20, "conduction_bottom_at": "near k = (0.33, 0, −0.33)", "distance_to_the_next_conduction_band_of_its_spin_eV": 0.0, "distance_to_the_conduction_bottom_of_the_other_spin_eV": 0.64, "hole_mass_mₑ": 15, "hole_masses_by_direction_mₑ": {"along b": 5.6, "at 16° from c": "over 50", "at 16° from the normal to the bc plane": "over 50"}, "hole_density_of_states_mass_mₑ": 10, "effective_density_of_valence_states_at_300_K_per_cm3": 8.5e+20, "valence_top_at": "zone-boundary point k = (0, 0.5, 0)", "distance_to_the_next_valence_band_of_its_spin_eV": 0.0, "distance_to_the_valence_top_of_the_other_spin_eV": 2.64}, "structure": {"cell": {"a": 8.714, "b": 5.255, "c": 13.383, "beta": 116.99}, "sites": [["Na", "4e", 0.0528, 0.2266, 0.1904], ["Ti", "4e", 0.2373, 0.2344, 0.971], ["P", "4e", 0.1848, 0.7186, 0.1153], ["P", "4e", 0.3308, 0.7454, 0.3538], ["O", "4e", 0.0223, 0.7221, 0.6282], ["O", "4e", 0.1922, 0.0618, 0.5903], ["O", "4e", 0.2088, 0.606, 0.5349], ["O", "4e", 0.2217, 0.5391, 0.8631], ["O", "4e", 0.2449, 0.0119, 0.8446], ["O", "4e", 0.3399, 0.7186, 0.737], ["O", "4e", 0.4844, 0.2429, 0.5571]], "relaxed_in": "r²SCAN+U (U = 1.4 eV on Ti)", "starting_structure": "a calculated one from the Materials Project"}, "ground_state": {"method": "r²SCAN+U", "program": "dft", "energy_above_hull_meV_per_atom": 0, "magnetic_order": "ferromagnetic", "kind_of_order_is_decided_in_this_method": false}, "notes_on_the_results": {"notes": ["Holes, whose edge lies at the zone-boundary point k = (0, 0.5, 0): 5.59 mₑ along b, 71 at 16° from c and 230 at 16° from the normal to the bc plane, with a harmonic mean of 15.2. Their density-of-states mass, that of one band with both spins which would hold as many carriers as all their valleys do, is 10.5 mₑ. Two bands of one spin meet at the edge, to within 5 meV. The other spin's edge lies about 2.64 eV lower.", "The remaining notes are on the crystal's structure and ground state.", "The magnetic order is undecided, since the lowest states are too close to rank with confidence."], "on_the_method": {"known_error": "We have no test on magnets or on bands as narrow as its electrons' and holes', whose masses depend strongly on the functional and the U, and whose real carriers often hop as small polarons."}}, "run_times": {"this_property": ["r²SCAN+U single point with band energies, 6 runs (44 atoms, 80 k-points, spin-polarised): from 36 s (bands at 1 k-point) to 3.1 min (bands at 320 k-points) on 16 vCPUs (AMD EPYC), summing to 10 min.", "BoltzTraP2, band interpolation and Boltzmann transport (44 atoms, 12 bands, 178 irreducible k-points): 4 s on 4 vCPUs (Intel Xeon).", "Together these used 2.7 vCPU-hours."]}}